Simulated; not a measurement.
{"formula": "Y2SnF8", "space_group": "C2/m", "property": "band gap under pressure", "method": {"name": "r²SCAN, from cells of slightly less and more volume with the shape and atoms relaxed, at 0 K", "program": "dft", "known_error": "In our tests of r²SCAN on nine mostly stiff crystals without moments, the gap's dE/d ln V was on average 1.0 eV from the measured one and its dE/dP 7 meV per GPa, though a soft crystal's error per GPa can be many times that."}, "notes": ["The slopes leave out spin–orbit coupling, which can change them.", "The remaining notes are on the crystal's structure and ground state.", "The gap of a halide in r²SCAN is typically 25 to 35% too narrow, by our tests."], "caution": "Some of these results are doubtful; see the notes after them.", "values": {"gap_slope_with_pressure_meV_per_GPa": 39.7, "gap_slope_with_log_volume_eV": -2.57, "least_direct_gap_slope_with_log_volume_eV": -0.4, "hydrostatic_bulk_modulus_GPa": 64.6}, "structure": {"cell": {"a": 14.723, "b": 3.677, "c": 5.62, "beta": 109.8}, "sites": [["Y", "4i", 0.3193, 0, 0.3124], ["Sn", "2a", 0, 0, 0], ["F", "4i", 0.1026, 0, 0.4666], ["F", "4i", 0.1841, 0, 0.9604], ["F", "4i", 0.2867, 0, 0.6729], ["F", "4i", 0.4538, 0, 0.2114]], "relaxed_in": "r²SCAN", "starting_structure": "a calculated one from the Alexandria database"}, "ground_state": {"method": "r²SCAN", "program": "dft", "energy_above_hull_meV_per_atom": 60, "band_gap_eV": 4.28, "band_gap_with_spin_orbit_eV": 4.23, "magnetic_order": "none"}, "notes_on_the_results": {"notes": ["With 2% less and more volume (steps of 0.02 in ln V), and the shape and atoms relaxed, the pressure changes by +1.36 and −1.22 GPa, which is a bulk modulus of 64.6 GPa. Each 1% of volume changes a by 0.86%, b by 0.01% and c by −0.02%, and the angles too.", "The r²SCAN gap changes by +57 meV when squeezed and by −46 meV when stretched, so dE/d ln V is −2.57 eV and dE/dP is 39.7 meV per GPa.", "The least direct gap changes by +11 meV when squeezed and by −6 meV when stretched, so its dE/d ln V is −0.40 eV and its dE/dP is 6.2 meV per GPa. The two sides differ, so that slope is rough.", "A slope of under 1 eV in the volume is within the method's error, so even its sign is unsure."]}, "run_times": {"this_property": ["r²SCAN relaxation in a fixed cell, 7 runs (11 atoms, 288 k-points): from 7 s (1 step) to 16 s (4 steps) on 16 vCPUs (AMD EPYC), summing to 78 s.", "r²SCAN single point with band energies, 3 runs (11 atoms, 64 k-points, bands at 75 k-points): 10 to 12 s each on 4 vCPUs (AMD EPYC), summing to 34 s.", "Together these used 23 vCPU-minutes."]}}